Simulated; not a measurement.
{"formula": "MgGa2H2F6", "space_group": "P-3m1", "property": "band gap", "method": {"name": "HSE06, without phonons or spin–orbit coupling, but for the values that name the coupling", "program": "dft"}, "structure": {"cell": {"a": 5.585, "c": 5.748}, "sites": [["Mg", "1a", 0, 0, 0], ["Ga", "2d", "1/3", "2/3", 0.3383], ["H", "2d", "1/3", "2/3", 0.6032], ["F", "6i", 0.1662, 0.8338, 0.1977]], "relaxed_in": "r²SCAN+rVV10", "starting_structure": "a calculated one, made by putting other elements into a structure from the Materials Project or the Crystallography Open Database and relaxing it with the learned potential PET-OMat"}, "values": {"band_gap_eV": 7.64, "gap_type": "indirect", "valence_top_at": "Γ", "conduction_bottom_at": "A", "least_direct_gap_eV": 7.8, "least_direct_gap_at": "A", "band_gap_with_spin_orbit_eV": 7.64}, "ground_state": {"method": "r²SCAN+rVV10", "program": "dft", "energy_above_hull_meV_per_atom": 81, "band_gap_eV": 6.58, "magnetic_order": "none"}, "notes_on_the_results": {"notes": ["Spin–orbit coupling doesn't change the gap in r²SCAN on this structure, and so is taken not to change HSE06's."], "on_the_method": {"known_error": "In our tests on 19 halides to which it gave over 6 eV, HSE06 was 2 eV narrower than the measured gap on average."}}, "run_times": {"this_property": ["HSE06 single point with band energies (11 atoms, 48 k-points, bands at 2 k-points): 16 s on 16 vCPUs (Intel Xeon).", "r²SCAN single point, 2 runs (11 atoms): 4 s (4×4×4 k-mesh) and 8 s (336 k-points) on 4 vCPUs (Intel Xeon).", "r²SCAN single point with band energies, 3 runs (11 atoms, 4×4×4 k-mesh): from 4 s (bands at 9 k-points) to 16 s (bands at 79 k-points) on 4 vCPUs (Intel Xeon), summing to 29 s.", "r²SCAN+SOC single point with band energies (11 atoms, 4×4×4 k-mesh, with a search for the band edges over many further k-points): 10 s on 16 vCPUs (Intel Xeon).", "Together these used 9.7 vCPU-minutes.", "Of these, the runs added for a study of the band edges with spin–orbit coupling (methods run: r²SCAN, r²SCAN+SOC) used 5.4 vCPU-minutes.", "A calculation may also rest on runs that weren't added for it."]}}